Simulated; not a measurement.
{"formula": "SrAg6P2", "space_group": "P4/mmm", "property": "relaxed structure and formation energy", "method": {"name": "r²SCAN", "program": "dft", "known_error": "On compounds other than oxides and halides in our tests, it missed measured formation enthalpies by 0.06 eV per atom and volumes by 1.6% on average. Its competing phases and elements may have used any of our builds. Put on one zero, their energies agreed within 0.13 meV per atom in nine of ten, but about one magnetic run in fifty ended in another state."}, "notes": ["A learned potential took the relaxation's first steps, and DFT finished it. No distortion of lower symmetry was looked for, except any that an order of spins or orbitals brings, so the crystal may be unstable against one.", "The hull is built from a list of measured and predicted phases of these elements, in the same method. Most of those were relaxed by a learned potential and then loosely by DFT, which in a few left the potential's cell as it was.", "In our tests the cohesive energies of 22 transition metals missed by 0.4 eV per atom on average, and a compound carries its elements' errors in proportion.", "The states at the Fermi level are averaged over about 0.1 eV.", "A label such as Ag1 counts that element's sites, in the structure's order.", "The formation energy is relative to fcc Sr (ferromagnetic in r²SCAN, unlike the real metal; the moments lower that metal by about 8 meV per Sr atom), fcc Ag and black P (measured enthalpies usually start from red P or else from white P, which lies higher).", "Our list of phases has no other structure of this formula, so none was compared."], "values": {"formation_energy_eV_per_atom": -0.274, "energy_above_hull_meV_per_atom": 49, "cohesive_energy_eV_per_atom": 3.14, "band_gap_eV": 0.0, "states_at_fermi_level_per_eV_per_atom": 0.32, "unenhanced_sommerfeld_coefficient_mJ_per_K2_per_mol_of_atoms": 0.75, "density_g_per_cm3": 7.84, "volume_Å3_per_atom": 18.76, "magnetic_order": "none", "dimensions_of_bonding": 3, "is_polar": false, "nearest_neighbours_Å": {"P–P": 2.26, "Ag–P": 2.66, "Ag–Ag": 2.91, "Sr–P": 3.18}, "neighbours": {"Sr": "8 P at 3.18 Å", "Ag1": "12 Ag (8 at 2.91 and 4 at 2.97 Å) [cuboctahedron]", "Ag2": "12 Ag (8 at 2.91 and 4 at 2.97 Å) [cuboctahedron]", "Ag3": "2 P at 2.66 Å and 8 Ag (4 at 2.91 and 4 at 2.97 Å)", "P": "1 P at 2.26 Å, 4 Ag at 2.66 Å and 4 Sr at 3.18 Å"}, "shortest_distances_of_other_pairs_Å": {"Sr–Ag": 3.47}, "lowest_mixture_of_other_formulas": [{"formula": "Ag", "share_of_atoms": 0.611}, {"formula": "SrP3", "space_group": "C2/m", "share_of_atoms": 0.222, "formation_energy_eV_per_atom": -0.784, "structure_is_from": "the Materials Project"}, {"formula": "SrAgP", "space_group": "P6_3/mmc", "share_of_atoms": 0.167, "formation_energy_eV_per_atom": -0.89, "structure_is_from": "the Materials Project"}], "energy_above_that_mixture_meV_per_atom": 49}, "structure": {"cell": {"a": 4.199, "c": 9.575}, "sites": [["Sr", "1a", 0, 0, 0], ["Ag", "1b", 0, 0, 0.5], ["Ag", "1d", 0.5, 0.5, 0.5], ["Ag", "4i", 0, 0.5, 0.289], ["P", "2h", 0.5, 0.5, 0.1182]], "relaxed_in": "r²SCAN", "before_relaxation": {"source": "a calculated one from the Alexandria database", "space_group": "P4/mmm", "cell": {"a": 4.231, "c": 9.63}, "sites": [["Sr", "1a", 0, 0, 0], ["Ag", "1b", 0, 0, 0.5], ["Ag", "1d", 0.5, 0.5, 0.5], ["Ag", "4i", 0, 0.5, 0.2856], ["P", "2h", 0.5, 0.5, 0.1175]]}}, "notes_on_the_results": {"notes": ["Through its 8 P, Sr shares faces with 4 Sr, and edges with 4 Sr. That count leaves out Ag.", "The relaxed crystal is itself among the listed phases, one from Alexandria.", "No lower state came from starting with parallel or opposed spins."]}, "run_times": {"relaxation_and_ground_state": ["The learned potential PET-MAD, first guess at the structure, which DFT may not use (9 atoms): 13 s on 4 vCPUs (AMD EPYC).", "r²SCAN single point, 13 runs: from 8 s (9 atoms, 196 k-points, light settings) to 35 s (18 atoms, 108 k-points, spin-polarised, light settings) on 4 vCPUs (AMD EPYC), summing to 3.2 min.", "r²SCAN single point (18 atoms, 128 k-points, spin-polarised, light settings): 13 s on 16 vCPUs (AMD EPYC).", "r²SCAN relaxation (9 atoms, 256 k-points, 4 steps): 17 s on 4 vCPUs (AMD EPYC).", "r²SCAN single point with band energies (9 atoms, 256 k-points, bands at 144 k-points): 11 s on 16 vCPUs (AMD EPYC).", "Together these used 21 vCPU-minutes."]}}